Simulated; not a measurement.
{"title": "On α-AlF₃(01-12) with one added AlF₃ unit, one Al atom takes 1 PEt₃", "sort": "ligand addition", "process": "A model of a step in thermal atomic layer etching. Materials and reagents are varied systematically, so this pair needn't be a known or workable etch.", "surface": "α-AlF₃(01-12) with one added AlF₃ unit. The reacting atom is the added Al. It starts with 5 F as neighbours, of which 1 F is terminal.", "notation": "Each energy is that of its equation's right side less the left, so it's negative where energy is released. What isn't in square brackets is a gas. PEt₃ is triethylphosphine.", "series": [{"series": "On fluorides and fluorinated surfaces, a metal atom takes 1 PEt₃", "what_changes": "the surface", "here": "α-AlF₃(01-12) with one added AlF₃ unit"}, {"series": "On surfaces of AlF₃, a metal atom takes 1 PEt₃", "what_changes": "the face or the site", "here": "α-AlF₃(01-12) with one added AlF₃ unit"}, {"series": "On α-AlF₃(01-12) with one added AlF₃ unit, one Al atom takes 1 of a neutral base", "what_changes": "the ligand", "here": "PEt₃"}, {"series": "On α-AlF₃(01-12) with one added AlF₃ unit, one Al atom takes one PEt₃ after another", "what_changes": "their number", "here": 1}], "method": {"slab": "The slab was cut from the crystal, at r²SCAN+rVV10's lattice, as a stoichiometric and nonpolar one whose ending the learned potential PET-MAD chose. Both its sides were relaxed in r²SCAN+rVV10 before its lowest atoms were held. One formula unit was then put on top, in the lowest place that the potential found, as a model of a rough surface. For this record DFT relaxed all but the 56 held atoms of the slab's 196 (Al₄₉F₁₄₇), in a periodic cell of 13.87 by 13.87 Å at 88° (1.92 nm²) that is 32.5 Å high.", "dft": "Plane-wave PAW DFT in our DFT code, with a cutoff of 570 eV (around which the plane waves fade out), the Γ point alone, Gaussian smearing of 0.02 eV and a dipole correction. Each gas is one molecule in a box, at the same cutoff. Structures were converged on r²SCAN+rVV10's own forces, to 0.03 eV/Å unless a doubt says otherwise, by our optimiser, in which a learned potential only chooses the next point. Each energy is then a single point with a search for lower electronic states, magnetic ones included. The values in HSE06-D3(BJ), rev-vdW-DF2, RPBE and ωB97M-V are such single points on r²SCAN+rVV10's structures, and not those methods' own minima or saddles. RPBE has no dispersion term, so can put a state that dispersion binds, as it does a large adsorbed molecule, far too high.", "search": "Each changed surface was searched with the potential PET-MAD-S 1.6, learned from r²SCAN without spin, with D3(BJ) added, in 288 to 480 relaxations from random starts, short hot dynamics, ligands placed anew and hops of anions. Only forms in which every ligand is whole and bonded to the reacting atom, and no other metal atom has moved by over 1.6 Å, were counted. Those counts include a deeper search, from new starts and with more moves of anions, for the surface without its Al atom and 3 F. The vacancy was also searched without the limit on moves, which gained 0.1 eV at most. More starts were then made from these states' forms and their relatives' (with other ligands, or more or fewer, on this slab or a like one), and most were first relaxed and ranked with a second learned potential. Such a start led DFT to the given form of [the surface with 1 PEt₃ on its Al atom]. This record's counts and times leave out that ranking, and the starts that weren't kept. Molecules' shapes and spins were searched with the learned potential OrbMol-v2. DFT relaxed the lowest one or few of each, and its own lowest is given. A lower form may exist.", "crystal": "The bulk crystal is AlF₃ in the space group R-3c, relaxed in r²SCAN+rVV10, with a 5×5×5 mesh of k-points."}, "known_errors": ["This sort of step hasn't been checked against measurements on surfaces.", "A search with twice the effort and another seed led DFT to a form of one of the changed surfaces over 0.1 eV lower in 11 of 46 repeated cases (by up to 1.33 eV). Those repeats were made without any deeper search. On halides, slabs with 1.5 to 2.1 times the atoms changed 12 cases' energies by 0.076 eV on average (2.1% of their mean size), and by at most 0.22. VASP, on the same structures and where it found the same total moments, changed 26 cases' energies by 0.035 eV on average (1.3% of their mean size), and by at most 0.18. A finer k-mesh changed 24 cases' energies by 0.007 eV on average (0.2% of their mean size), and by at most 0.08.", "With two or more ligands on the atom, one search alone can miss a far lower form. ", "Molecules and crystals passed our check of the changes between like cases, against measured or tabulated enthalpies, which include the vibrations that these energies lack. r²SCAN+rVV10's mean errors, with their shares of the enthalpies' mean size, were 0.17 eV (5%) for 19 sublimations of halides, 0.10 eV (9%) for 13 gaseous dimers and adducts, 0.31 eV (33%) for 9 gas reactions that each exchange two to four F for Cl (half of it from InF₃ alone) and 0.33 eV (35%) for 4 reactions that form gaseous acetylacetonates. In the first two groups its values mostly lie above the enthalpies. On r²SCAN+rVV10's structures the four shares were 4, 8, 50 and 52% in HSE06-D3(BJ); 11, 10, 39 and 46% in rev-vdW-DF2; 43, 42, 41 and 53% in RPBE; 4, 5, 35 and 24% in ωB97M-V.", "Energies are electronic ones, extrapolated to no smearing, with no zero-point, thermal or entropy terms and no spin–orbit coupling. They hold for this slab and coverage, and the slab's size wasn't varied for this case.", "These are differences between minima. No barrier was calculated, nor any decomposition of the ligands, and each gas is the one written molecule, though some would condense or form larger ones."], "values": [{"quantity": "energy to take up the last ligand", "definition": "[the starting surface] + PEt₃ → [the surface with 1 PEt₃ on its Al atom]", "eV": {"r²SCAN+rVV10": -1.38, "HSE06-D3(BJ)": -1.44, "rev-vdW-DF2": -1.35, "RPBE": -0.71, "ωB97M-V": -1.3}, "agreement": "The 4 methods with dispersion agree on the sign, and span 0.14 eV, or 10% of r²SCAN+rVV10's value. RPBE, without dispersion, has the same sign as r²SCAN+rVV10."}, {"quantity": "energy for the atom to leave with its ligands", "definition": "[the surface with 1 PEt₃ on its Al atom] → [the surface without its Al atom and 3 F] + AlF₃(PEt₃)", "eV": {"r²SCAN+rVV10": 3.1, "HSE06-D3(BJ)": 2.85, "rev-vdW-DF2": 2.6, "RPBE": 1.17, "ωB97M-V": 2.97}, "agreement": "The 4 methods with dispersion agree on the sign, and span 0.50 eV, or 16% of r²SCAN+rVV10's value. RPBE, without dispersion, has the same sign as r²SCAN+rVV10."}, {"quantity": "energy for the atom to leave as its plain halide", "definition": "[the starting surface] → [the surface without its Al atom and 3 F] + AlF₃", "eV": {"r²SCAN+rVV10": 3.51, "HSE06-D3(BJ)": 3.19, "rev-vdW-DF2": 2.85, "RPBE": 1.82, "ωB97M-V": 3.32}, "agreement": "The 4 methods with dispersion agree on the sign, and span 0.66 eV, or 19% of r²SCAN+rVV10's value. RPBE, without dispersion, has the same sign as r²SCAN+rVV10."}, {"quantity": "energy of the whole removal from this site", "definition": "[the starting surface] + PEt₃ → [the surface without its Al atom and 3 F] + AlF₃(PEt₃)", "eV": {"r²SCAN+rVV10": 1.72, "HSE06-D3(BJ)": 1.41, "rev-vdW-DF2": 1.25, "RPBE": 0.46, "ωB97M-V": 1.67}, "agreement": "The 4 methods with dispersion agree on the sign, and span 0.47 eV, or 27% of r²SCAN+rVV10's value. RPBE, without dispersion, has the same sign as r²SCAN+rVV10."}, {"quantity": "energy of the whole removal from the bulk crystal", "definition": "[one Al atom's share of the bulk crystal] + PEt₃ → AlF₃(PEt₃)", "eV": {"r²SCAN+rVV10": 1.64, "HSE06-D3(BJ)": 1.36, "rev-vdW-DF2": 1.23, "RPBE": 0.46, "ωB97M-V": 1.61}, "agreement": "The 4 methods with dispersion agree on the sign, and span 0.41 eV, or 25% of r²SCAN+rVV10's value. RPBE, without dispersion, has the same sign as r²SCAN+rVV10."}], "notes": ["In the search for the surface with 1 PEt₃ on its Al atom, the learned potential met a form 0.51 eV below the given one, in which a ligand was no longer bonded to the reacting atom, and which DFT didn't calculate. That form was passed over, so the state may be metastable."], "states": {"about": "All of these are r²SCAN+rVV10's, unless a key names another method. An atom's number is its place in the cell, and a bonded neighbour is any atom within about 1.3 times the sum of the covalent radii. A slab's gap and edges are those of the whole thin slab at its k-points, surface states and underside included, so they aren't the material's own. Where a molecule has no bound empty level, its LUMO is a state of its box. The dipole is the whole cell's, and is positive where its positive end is on top. Numbers differ from state to state. Positions are those of the reacting atom, its ligands and their bonded neighbours, or of the atoms around a vacancy, with the vacuum along +z.", "each": [{"state": "the starting surface", "formula": "Al₄₉F₁₄₇", "bonded_neighbours_Å": {"Al193": "F195 1.63, F181 1.83, F196 1.84, F194 1.84, F183 1.85"}, "bonds_that_tie_it_to_the_surface_Å": {"Al193": [1.83, 1.84, 1.84, 1.85]}, "bader_charges_e": {"Al193": 2.64}, "gap_eV": {"r²SCAN+rVV10": 6.67, "HSE06-D3(BJ)": 8.11}, "band_edges_from_the_vacuum_eV": {"r²SCAN+rVV10": {"highest_filled": -9.94, "lowest_empty": -3.27}, "HSE06-D3(BJ)": {"highest_filled": -11.13, "lowest_empty": -3.02}}, "dipole_e_Å": 0.18, "positions_Å": "F181 3.50 0.83 16.38; F183 1.04 3.36 16.57; Al193 2.30 2.06 16.99; F194 1.07 0.82 16.41; F195 2.34 2.02 18.61; F196 3.59 3.25 16.41"}, {"state": "the surface with 1 PEt₃ on its Al atom", "formula": "Al₄₉PC₆H₁₅F₁₄₇", "other_starts_relaxed_by_dft_lie_higher_by_eV": [0.19, 0.34, 0.41, 0.42], "bonded_neighbours_Å": {"Al193": "F195 1.64, F196 1.73, F181 1.73, P197 2.36"}, "bonds_that_tie_it_to_the_surface_Å": {"Al193": [1.73, 1.73]}, "ligands'_bonds_to_metal_atoms_Å": ["PEt₃: P197–Al193 2.36"], "rise_from_its_starting_place_Å": 0.54, "bader_charges_e": {"Al193": 2.54, "P197": 1.35, "sum over the ligands": 0.19}, "gap_eV": {"r²SCAN+rVV10": 6.51, "HSE06-D3(BJ)": 7.46}, "band_edges_from_the_vacuum_eV": {"r²SCAN+rVV10": {"highest_filled": -8.01, "lowest_empty": -1.51}, "HSE06-D3(BJ)": {"highest_filled": -8.73, "lowest_empty": -1.27}}, "dipole_e_Å": 2.09, "positions_Å": "F181 3.69 0.88 16.45; Al193 4.19 2.13 17.53; F195 5.53 1.66 18.35; F196 4.45 3.42 16.41; P197 2.50 2.93 18.98; C198 3.08 2.66 20.68; C199 2.16 3.27 21.74; C200 2.39 4.73 18.72; C201 3.70 5.46 19.00; C202 0.87 2.16 18.80; C203 0.84 0.72 19.30; H204 3.18 1.58 20.81; H205 4.09 3.07 20.75; H206 2.55 3.05 22.74; H207 2.10 4.35 21.64; H208 1.15 2.86 21.68; H209 2.06 4.87 17.69; H210 1.57 5.11 19.35; H211 3.61 6.51 18.70; H212 4.53 5.05 18.42; H213 3.97 5.43 20.06; H214 0.15 2.79 19.33; H215 0.61 2.21 17.74; H216 1.59 0.11 18.80; H217 0.98 0.66 20.38; H218 -0.12 0.27 19.05"}, {"state": "PEt₃", "formula": "PC₆H₁₅", "other_starts_relaxed_by_dft_lie_higher_by_eV": [0.1], "bader_charges_e": {"P1": 1.51}}, {"state": "the surface without its Al atom and 3 F", "formula": "Al₄₈F₁₄₄", "bonded_neighbours_Å": {"F180": "Al35 1.66", "F192": "Al45 1.66", "Al45": "F192 1.66, F173 1.84, F169 1.84, F182 1.85, F174 1.86, F168 1.90", "Al34": "F150 1.73, F173 1.76, F149 1.76, F148 1.76, F152 1.76", "Al47": "F146 1.73, F65 1.75, F169 1.76, F145 1.76, F175 1.76", "F182": "Al16 1.76, Al45 1.85", "Al16": "F101 1.73, F102 1.75, F100 1.76, F182 1.76, F103 1.76"}, "gap_eV": {"r²SCAN+rVV10": 6.76, "HSE06-D3(BJ)": 8.2}, "dipole_e_Å": 0.0, "positions_Å": "Al16 -2.95 3.88 14.53; Al34 3.98 3.88 14.53; Al45 0.55 3.86 14.92; Al47 0.38 0.41 14.53; F180 3.59 0.81 16.50; F182 -1.21 4.09 14.41; F192 0.24 4.27 16.49"}, {"state": "AlF₃(PEt₃)", "formula": "AlPC₆H₁₅F₃", "other_starts_relaxed_by_dft_lie_higher_by_eV": [0.09], "bonded_neighbours_Å": {"Al1": "F3 1.66, F4 1.66, F2 1.66, P5 2.42"}, "bader_charges_e": {"Al1": 2.56, "F2": -0.89, "F3": -0.89, "F4": -0.89, "P5": 1.47}, "homo_lumo_gap_eV": {"r²SCAN+rVV10": 6.75, "HSE06-D3(BJ)": 7.11}, "positions_Å": "Al1 7.56 11.28 10.23; F2 8.85 11.41 11.26; F3 6.16 10.69 10.92; F4 7.36 12.54 9.16; P5 8.25 9.45 8.81; C6 9.54 8.45 9.63; C7 9.06 7.85 10.95; C8 6.88 8.31 8.41; C9 7.26 7.05 7.64; C10 8.96 9.99 7.22; C11 10.05 11.05 7.40; H12 10.38 9.13 9.81; H13 9.90 7.68 8.94; H14 9.87 7.31 11.44; H15 8.71 8.63 11.62; H16 8.24 7.15 10.79; H17 6.40 8.06 9.36; H18 6.15 8.90 7.86; H19 7.72 7.29 6.68; H20 6.38 6.44 7.44; H21 7.96 6.43 8.20; H22 9.34 9.12 6.68; H23 8.13 10.39 6.64; H24 9.65 11.92 7.91; H25 10.89 10.67 7.97; H26 10.42 11.37 6.43"}, {"state": "AlF₃", "formula": "AlF₃", "bonded_neighbours_Å": {"Al1": "F4 1.63, F3 1.63, F2 1.63"}, "bader_charges_e": {"Al1": 2.6, "F4": -0.87}}]}, "run_times": ["r²SCAN+rVV10 relaxation in our DFT code, with the learned potential PET-MAD choosing the steps, 8 runs (192 to 218 atoms): 95 to 1,031 s each on 16 vCPUs (AMD EPYC, AMD EPYC 9755, Intel Xeon).", "r²SCAN+rVV10 single point in our DFT code, with a search for lower electronic states, 8 runs (192 to 218 atoms): 101 to 466 s each on 16 vCPUs (AMD EPYC, Intel Xeon, Intel Xeon 6975P-C, Intel Xeon Platinum 8259CL).", "search for low forms with the learned potential PET-MAD and D3(BJ), 5 runs (192 to 218 atoms): 4,066 to 8,183 s each on 16 vCPUs (AMD EPYC).", "search for low forms with the learned potential PET-MAD and D3(BJ) (196 atoms): 4,768 s on 32 vCPUs (AMD EPYC).", "rev-vdW-DF2 single point in our DFT code, with a search for lower electronic states, 4 runs (192 to 218 atoms): 75 to 218 s each on 16 vCPUs (AMD EPYC, AMD EPYC 9755).", "RPBE single point in our DFT code, with a search for lower electronic states, 4 runs (192 to 218 atoms): 63 to 131 s each on 16 vCPUs (AMD EPYC, AMD EPYC 9755, Intel Xeon).", "HSE06-D3(BJ) single point in our DFT code, with a search for lower electronic states (196 atoms): 17 s on one H200.", "ωB97M-V single point in our DFT code, with a search for lower electronic states (196 atoms): 52 s on one H200.", "HSE06-D3(BJ) single point in our DFT code, with a search for lower electronic states (218 atoms): 23 s on one H100.", "ωB97M-V single point in our DFT code, with a search for lower electronic states (218 atoms): 59 s on one H100.", "search for a molecule's low forms with the learned potential OrbMol-v2, 3 runs (4 to 26 atoms): 21 to 93 s each on 8 vCPUs (AMD EPYC, Intel Xeon).", "r²SCAN+rVV10 relaxation of a molecule in our DFT code, with the learned potential OrbMol-v2 choosing the steps, 5 runs (4 to 26 atoms): 13 to 61 s each on 16 vCPUs (AMD EPYC).", "r²SCAN+rVV10 single point of a molecule in our DFT code, with a search for lower electronic states, 3 runs (4 to 22 atoms): 29 to 63 s each on 8 vCPUs (AMD EPYC).", "rev-vdW-DF2 single point of a molecule in our DFT code, with a search for lower electronic states, 2 runs (4 to 22 atoms): 18 to 40 s each on 8 vCPUs (AMD EPYC).", "RPBE single point of a molecule in our DFT code, with a search for lower electronic states, 2 runs (4 to 22 atoms): 10 to 18 s each on 8 vCPUs (AMD EPYC).", "HSE06-D3(BJ) single point of a molecule in our DFT code, with a search for lower electronic states (22 atoms): 15 s on one H200.", "ωB97M-V single point of a molecule in our DFT code, with a search for lower electronic states (22 atoms): 21 s on one H200.", "HSE06-D3(BJ) single point in our DFT code, with a search for lower electronic states, 2 runs (192 atoms): 418 to 428 s each on 16 vCPUs (AMD EPYC).", "ωB97M-V single point in our DFT code, with a search for lower electronic states, 2 runs (192 atoms): 1,727 to 2,219 s each on 16 vCPUs (AMD EPYC).", "r²SCAN+rVV10 single point of a molecule in our DFT code, with a search for lower electronic states, 2 runs (26 atoms): 45 to 69 s each on 16 vCPUs (AMD EPYC, Intel Xeon 6975P-C).", "rev-vdW-DF2 single point of a molecule in our DFT code, with a search for lower electronic states (26 atoms): 74 s on 16 vCPUs (Intel Xeon).", "RPBE single point of a molecule in our DFT code, with a search for lower electronic states (26 atoms): 22 s on 16 vCPUs (AMD EPYC).", "HSE06-D3(BJ) single point of a molecule in our DFT code, with a search for lower electronic states (26 atoms): 11 s on one H100.", "ωB97M-V single point of a molecule in our DFT code, with a search for lower electronic states (26 atoms): 20 s on one H100.", "HSE06-D3(BJ) single point of a molecule in our DFT code, with a search for lower electronic states (4 atoms): 20 s on 8 vCPUs (AMD EPYC).", "ωB97M-V single point of a molecule in our DFT code, with a search for lower electronic states (4 atoms): 63 s on 8 vCPUs (AMD EPYC).", "r²SCAN+rVV10 single point of the bulk crystal in our DFT code, with a search for lower electronic states (8 atoms): 4 s on 16 vCPUs (AMD EPYC).", "rev-vdW-DF2 single point of the bulk crystal in our DFT code, with a search for lower electronic states (8 atoms): 4 s on 16 vCPUs (AMD EPYC).", "RPBE single point of the bulk crystal in our DFT code, with a search for lower electronic states (8 atoms): 3 s on 16 vCPUs (AMD EPYC).", "HSE06-D3(BJ) single point of the bulk crystal in our DFT code, with a search for lower electronic states (8 atoms): 42 s on 16 vCPUs (AMD EPYC).", "ωB97M-V single point of the bulk crystal in our DFT code, with a search for lower electronic states (8 atoms): 23 s on one H200."]}